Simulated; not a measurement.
{"formula": "AgIn8Ga2", "space_group": "Immm", "property": "electric field gradients and quadrupole couplings", "method": {"name": "r²SCAN", "program": "dft", "known_error": "In our tests on 74 crystals, 83 quadrupole couplings of various elements lay typically 10% from the measured ones, and within 25% four times in five, though small ones can be far off."}, "notes": ["Spin–orbit coupling is left out, which can move the gradients at and beside In. In our tests it moved some heavy elements' by next to nothing, and Bi's in Bi₂Se₃ by over half."], "caution": "Some of these results are doubtful; see the notes after them.", "structure": {"cell": {"a": 4.527, "b": 8.701, "c": 13.547}, "sites": [["Ag", "2a", 0, 0, 0], ["In", "4h", 0, 0.1871, 0.5], ["In", "4j", 0.5, 0, 0.1412], ["In", "8l", 0, 0.2698, 0.1597], ["Ga", "4i", 0, 0, 0.3108]], "relaxed_in": "r²SCAN", "starting_structure": "a calculated one from the Alexandria database"}, "values": {"sites": null}, "ground_state": {"method": "r²SCAN", "program": "dft", "energy_above_hull_meV_per_atom": 75, "magnetic_order": "none"}, "notes_on_the_results": {"notes": ["The gradients are for atoms at rest. Vzz is the tensor's principal value of largest size, in 10²¹ V/m², and η its asymmetry. C_Q is the size of eQVzz/h, for ⁶⁹Ga, which has spin 3/2 and Q = +171 mb (Stone, IAEA, INDC(NDS)-0833, 2021). A site's number counts its element's sites in the structure's order. None is given as a value, since a gradient at Ga didn't settle.", "The gradient at Ga didn't settle, since its Vzz of about +0.46 changes by 0.26 on a coarser mesh of k-points.", "Vzz at other sites: Ag +1.52, In1 −4.98, In2 −3.36, In3 −2.09.", "At another element's site that isn't called unsure, a coarser mesh of k-points may change the gradient by up to a quarter, or by 0.04 × 10²¹ V/m² where it is small."]}, "run_times": {"this_property": ["r²SCAN single point with electric field gradients (11 atoms, 768 k-points): 17 s on 16 vCPUs (AMD EPYC).", "r²SCAN single point with electric field gradients (11 atoms, 324 k-points): 29 s on 4 vCPUs (AMD EPYC).", "Together these used 6.5 vCPU-minutes."]}}